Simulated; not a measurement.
{"formula": "Sc2CS", "space_group": "P6_3/mmc", "property": "band gap", "method": {"name": "HSE06, without phonons or spin–orbit coupling, but for the values that name the coupling", "program": "dft", "known_error": "In our tests on 27 semiconductors to which it gave under 1 eV, HSE06 missed the measured gap by 0.2 eV on average."}, "notes": ["The change that spin–orbit coupling makes to the gap is from HSE06 made self-consistent with it."], "caution": "The crystal's structure or ground state is in some doubt; see the notes after the results.", "values": {"band_gap_eV": 0.39, "gap_type": "indirect", "valence_top_at": "Γ", "conduction_bottom_at": "M", "least_direct_gap_eV": 1.3, "least_direct_gap_at": "M", "band_gap_with_spin_orbit_eV": 0.37, "least_direct_gap_with_spin_orbit_eV": 1.3}, "structure": {"cell": {"a": 3.448, "c": 11.925}, "sites": [["Sc", "4f", "1/3", "2/3", 0.6024], ["C", "2a", 0, 0, 0], ["S", "2c", "1/3", "2/3", 0.25]], "relaxed_in": "r²SCAN", "starting_structure": "a calculated one from the Open Quantum Materials Database"}, "ground_state": {"method": "r²SCAN", "program": "dft", "energy_above_hull_meV_per_atom": 7, "band_gap_eV": 0.0, "magnetic_order": "none"}, "notes_on_the_results": {"notes": ["The remaining notes are on the crystal's structure and ground state.", "The crystal lies 7 meV per atom above another structure of this formula, one from Alexandria in space group R-3m.", "The ground state's bands, in r²SCAN, touch or overlap only slightly, and that functional can close a real gap."]}, "run_times": {"this_property": ["HSE06 single point with band energies (8 atoms, 192 k-points, bands at 1 k-point): 15 s on 16 vCPUs (AMD EPYC).", "r²SCAN+SOC single point with band energies (8 atoms, 300 k-points, with a search for the band edges over many further k-points): 8 s on 16 vCPUs (AMD EPYC).", "HSE06+SOC single point (8 atoms, 192 k-points): 76 s on 16 vCPUs (AMD EPYC).", "Together these used 26 vCPU-minutes."]}}